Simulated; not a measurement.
{"property": "hyperfine couplings of a paramagnetic defect, as ESR and ENDOR would see them", "host": "wurtzite AlN", "formula": "AlN", "defect": "C on a site of N next to a vacancy of Al", "symbol": "C_N–v_Al", "charge": -1, "spin_S": "1/2", "method": "Every coupling is calculated by DFT, and not measured, in the plane-wave PAW program VASP 6.6.1 (a patched build), with the tensors as in Szász, Hornos, Marsman and Gali (Phys. Rev. B 88, 075202). Each is under its method's name: the screened hybrid HSE06; DD-PBE0, an unscreened hybrid with a share of 1/ε∞ = 0.236 of exact exchange (with ε∞ from r²SCAN in our DFT code); the meta-GGA r²SCAN; or the GGA PBEsol. With less exact exchange a trapped carrier tends to spread further. The cell has 160 sites, on r²SCAN's lattice from our DFT code, with the Γ point alone, a cutoff of 400 eV and the PAW files Al_GW, C and N. The starting structure and the spin came from an earlier search over sites, shapes and spins, in r²SCAN and HSE06 in our DFT code. HSE06 relaxed it at that spin, aiming at forces under 0.05 eV/Å. Each method was then made self-consistent at that one structure and spin, from HSE06's orbitals. To show the one k-point's error, which is probably smaller in the hybrids, PBEsol was also run on a 2×2×2 Monkhorst–Pack mesh. The contact term includes VASP's perturbative term for the core's polarisation at C and N, which VASP finds with a GGA's potential in every method. It leaves out the frozen core's polarisation at Al. The calculation is scalar-relativistic, with no spin–orbit coupling, and so has no g shift and no orbital term. It has no vibrations either. Nuclear spins, moments and abundances are from EasySpin's table, after Stone (IAEA INDC(NDS)-0658 and 0650).", "lab_check": "For nuclei other than transition-metal guests' own, the method passed its check against 73 measured couplings of 45 centres: HSE06's median error in a coupling's size was 7%, with 65 within 30%. DD-PBE0's was 7%, r²SCAN's 10% and PBEsol's 19%. HSE06's median error in 16 measured quadrupole couplings' sizes was 8%, and 58 of 71 centres had the point group of their source's model. Signs weren't checked, and many of the measured values were read from abstracts or from others' tables. Another 8 measured centres have no finished calculation.", "known_error": "In tests in HSE06 on a few centres, the largest coupling of the atom with the most spin changed by up to 7% in a cell twice as large (5 centres, in SiC, AlN, Si₃N₄ and HfO₂), by up to 3% with a higher cutoff and finer grids (9 centres), and by under 1% when relaxed further (10). In the first two of those tests, weaker couplings changed by up to 11% and 6%. All of those were at the Γ point. For five more centres in smaller cells of InGaZnO₄, In₂O₃ and ZnO, three of them at a mean-value point, the higher cutoff and finer grids changed none by over 4%. In narrower gaps the spin reaches further, and the errors are larger: for Se⁺ in Si, in PBEsol, 512 sites on a mesh changed the nearest Si's coupling by about 20%, and a weaker one by over a factor of two. Each PAW file was tested on a few small radicals or free ions, against all-electron X2C in PySCF in the same functional, with the coupling's operator by our own code. Each isotope below has VASP's error in a for the worst test with s-like spin, and for the worst with pure p or d spin, whose a comes from polarisation alone, where there was such a test. Those errors are percentages of the all-electron HSE06 value, and a positive one lies on the side away from zero. With p or d spin, much of r²SCAN's and PBEsol's difference from HSE06 in a is this error in the core's treatment, so b and the atoms' spins compare the functionals more fairly. The field gradients weren't tested in that way. Quadrupole couplings of B, Zn, Ga, Ge and In may be somewhat off. Searching 61 defects again, with three times the random moves, found a lower state at 7 of their 183 stable charges (4%).", "definitions": "Couplings are for H = S·A·I, with the state's whole spin S, and include the sign of the isotope's magnetic moment. The isotropic part a is the contact term. The axial part b is half of the dipolar principal value of largest size, so an axial tensor has a + 2b along its axis and a − b across it. At g = 2, 28.0 MHz splits a line by 1 mT. Vzz is the electric field gradient's principal value of largest size, and η is |Vxx − Vyy|/|Vzz|. In the methods other than HSE06, b and Vzz are from the principal values whose axes lie nearest to HSE06's. An atom's spin is the net spin, in electrons, of all the space that is nearer to it than to any other atom, so a vacancy's is shared among its neighbours. The parts by angular momentum are those within its PAW sphere, which misses much of a diffuse orbital and can take in some of a neighbour's. Places are in Å from the defect's middle. They and the axes are in the Cartesian frame of the primitive cell below. A small v is a vacancy.", "notes": ["In the search this charge was never the lowest, at any Fermi level in the gap, so it would be seen only out of equilibrium, as after light or irradiation.", "Another state, with S = 3/2, was relaxed too, and in HSE06 lies 0.27 eV above this one.", "The quadrupole coupling of Al may be somewhat too small, through its PAW file."], "structure_in_HSE06": {"in_words": "One C lies on a 4-fold site of N, with 3 Al at 1.93 to 1.94 Å. A 4-fold site of Al is empty, 2.06 Å from the C.", "atoms_as_element_x_y_z_spin": ["C 0.00 0.00 1.03 -0.03", "Al -1.64 0.95 1.40 0.00", "Al 0.00 -1.90 1.40 0.00", "Al 1.64 0.95 1.43 0.00", "N -1.67 0.99 -1.61 0.06", "N 0.02 -1.95 -1.60 0.06", "N 1.77 1.03 -1.68 0.79"]}, "spin_on_all_atoms_by_element": {"HSE06": {"Al": 0.0, "C": -0.03, "N": 1.03}, "DD-PBE0": {"Al": 0.0, "C": -0.03, "N": 1.03}, "r²SCAN": {"Al": 0.0, "C": -0.01, "N": 1.01}, "PBEsol": {"Al": 0.02, "C": 0.01, "N": 0.96}, "PBEsol on the mesh": {"Al": 0.03, "C": 0.0, "N": 0.97}}, "isotopes": {"¹³C": {"I": "1/2", "γ/2π_MHz/T": 10.708, "natural_abundance_percent": 1.07, "tests_on_radicals": {"with s-like spin": {"all_electron_a_in_HSE06_MHz": 288, "VASP's_error_percent": {"HSE06": 1, "r²SCAN": 9, "PBEsol": 5}}, "with pure p spin": {"all_electron_a_in_HSE06_MHz": 83.2, "VASP's_error_percent": {"HSE06": 5, "r²SCAN": 40, "PBEsol": 19}}, "VASP's_error_in_b_in_HSE06_percent": 3}}, "¹⁴N": {"I": "1", "γ/2π_MHz/T": 3.078, "Q_barn": 0.02044, "natural_abundance_percent": 99.632, "tests_on_radicals": {"with s-like spin": {"all_electron_a_in_HSE06_MHz": 127, "VASP's_error_percent": {"HSE06": 2, "r²SCAN": 13, "PBEsol": 5}}, "with pure p spin": {"all_electron_a_in_HSE06_MHz": 26.2, "VASP's_error_percent": {"HSE06": 6, "r²SCAN": 67, "PBEsol": 22}}, "VASP's_error_in_b_in_HSE06_percent": 3}}, "²⁷Al": {"I": "5/2", "γ/2π_MHz/T": 11.103, "Q_barn": 0.1466, "natural_abundance_percent": 100.0, "tests_on_radicals": {"with s-like spin": {"all_electron_a_in_HSE06_MHz": 640, "VASP's_error_percent": {"HSE06": -1, "r²SCAN": -5, "PBEsol": 0}}, "with pure p spin": {"all_electron_a_in_HSE06_MHz": -118, "VASP's_error_percent": {"HSE06": 4, "r²SCAN": 11, "PBEsol": -4}}, "VASP's_error_in_b_in_HSE06_percent": 0}}}, "about_the_shells": "No symmetry was imposed on the runs. The approximate point group has those of the crystal's operations that keep the nearby atoms within 0.07 Å (0.2 Å in a flexible network, if its bonds match), and the main spins and their couplings within 15%, in HSE06 or on a mesh if one was run. Spins and tensors are averaged over it, since the supercell and its k-point often have less symmetry than the defect. Where they split like nuclei by more than that, the group found is too low. A shell is the nuclei of one element that lie about as far from the defect's middle and whose principal values match within about 5% of the largest, by symmetry or by chance. Its values are their mean, and its place, neighbours and axis are those of one of them. Only the defect's own atoms, those with the most spin and the most strongly coupled are given, and none that lies nearly as close to the defect's image in the next cell. The values are for one frozen structure, whose spin can be gathered on fewer atoms than ESR finds. A real centre that hops or tunnels between like distortions shows their average, and one on another of the host's sites may differ.", "approximate_point_group": "Cs", "shells": [{"nucleus": "¹³C", "count": 1, "role": "the defect's own", "place_Å": "0.00 0.00 1.03", "from_the_nearest_atom_with_the_most_spin_Å": 3.4, "neighbours": "3 Al at 1.93 to 1.94 Å", "spin_on_each_atom": {"HSE06": -0.028, "DD-PBE0": -0.028, "r²SCAN": -0.014, "PBEsol": 0.013, "PBEsol on the mesh": -0.003}, "spin_in_its_sphere_in_HSE06": {"p": -0.008}, "isotropic_a_MHz": {"HSE06": 1.34, "DD-PBE0": 1.21, "r²SCAN": -0.26, "PBEsol": 1.05, "PBEsol on the mesh": 0.18}, "core's_part_of_a_in_HSE06_MHz": 1.4, "axial_b_MHz": {"HSE06": -4.73, "DD-PBE0": -4.92, "r²SCAN": -2.75, "PBEsol": -3.72, "PBEsol on the mesh": -4.46}, "principal_values_in_HSE06_MHz": [9.84, -8.11, 2.31], "axis_of_b_in_HSE06": "-0.37 -0.22 0.90"}, {"nucleus": "¹⁴N", "count": 1, "role": "the one with the most spin in HSE06", "place_Å": "1.77 1.03 -1.68", "neighbours": "3 Al at 1.87 to 1.89 Å", "spin_on_each_atom": {"HSE06": 0.794, "DD-PBE0": 0.79, "r²SCAN": 0.74, "PBEsol": 0.609, "PBEsol on the mesh": 0.612}, "spin_in_its_sphere_in_HSE06": {"s": 0.021, "p": 0.501}, "isotropic_a_MHz": {"HSE06": 30.1, "DD-PBE0": 29.6, "r²SCAN": 50.1, "PBEsol": 20.2, "PBEsol on the mesh": 20.2}, "core's_part_of_a_in_HSE06_MHz": -35.9, "axial_b_MHz": {"HSE06": 36.2, "DD-PBE0": 36.1, "r²SCAN": 34.4, "PBEsol": 27.6, "PBEsol on the mesh": 27.7}, "principal_values_in_HSE06_MHz": [102, -6.11, -5.95], "axis_of_b_in_HSE06": "0.82 0.48 -0.31", "quadrupole_coupling_eQVzz/h_MHz": {"HSE06": 5.26, "DD-PBE0": 5.25, "r²SCAN": 4.86, "PBEsol": 3.85, "PBEsol on the mesh": 3.91}, "η_in_HSE06": 0.04}, {"nucleus": "²⁷Al", "count": 2, "place_Å": "1.54 2.76 -1.01", "from_the_nearest_atom_with_the_most_spin_Å": 1.87, "neighbours": "4 N at 1.87 to 1.89 Å", "spin_on_each_atom": {"HSE06": 0.0, "DD-PBE0": 0.0, "r²SCAN": -0.002, "PBEsol": 0.001, "PBEsol on the mesh": 0.002}, "spin_in_its_sphere_in_HSE06": {"s": -0.003, "p": -0.005, "d": 0.004}, "isotropic_a_MHz": {"HSE06": -28.7, "DD-PBE0": -28.4, "r²SCAN": -28.5, "PBEsol": -21.9, "PBEsol on the mesh": -21.2}, "axial_b_MHz": {"HSE06": 1.3, "DD-PBE0": 1.29, "r²SCAN": 0.99, "PBEsol": 0.95, "PBEsol on the mesh": 0.96}, "principal_values_in_HSE06_MHz": [-30.3, -29.6, -26.1], "axis_of_b_in_HSE06": "-0.37 0.81 0.45", "quadrupole_coupling_eQVzz/h_MHz": {"HSE06": -3.57, "DD-PBE0": -3.57, "r²SCAN": -3.49, "PBEsol": -3.67, "PBEsol on the mesh": -3.65}, "η_in_HSE06": 0.76}, {"nucleus": "²⁷Al", "count": 1, "place_Å": "1.55 0.89 -3.55", "from_the_nearest_atom_with_the_most_spin_Å": 1.89, "neighbours": "4 N at 1.86 to 1.89 Å", "spin_on_each_atom": {"HSE06": 0.002, "DD-PBE0": 0.002, "r²SCAN": 0.001, "PBEsol": 0.004, "PBEsol on the mesh": 0.004}, "spin_in_its_sphere_in_HSE06": {"s": -0.003, "p": -0.005, "d": 0.004}, "isotropic_a_MHz": {"HSE06": -24.6, "DD-PBE0": -24.4, "r²SCAN": -24.1, "PBEsol": -18.1, "PBEsol on the mesh": -18.2}, "axial_b_MHz": {"HSE06": 1.15, "DD-PBE0": 1.14, "r²SCAN": 0.99, "PBEsol": 0.94, "PBEsol on the mesh": 0.96}, "principal_values_in_HSE06_MHz": [-25.9, -25.5, -22.3], "axis_of_b_in_HSE06": "0.47 0.27 0.84", "quadrupole_coupling_eQVzz/h_MHz": {"HSE06": -4.46, "DD-PBE0": -4.46, "r²SCAN": -4.2, "PBEsol": -4.12, "PBEsol on the mesh": -4.1}, "η_in_HSE06": 0.87}, {"nucleus": "¹⁴N", "count": 2, "place_Å": "-1.67 0.99 -1.61", "from_the_nearest_atom_with_the_most_spin_Å": 3.44, "neighbours": "3 Al at 1.80 to 1.83 Å", "spin_on_each_atom": {"HSE06": 0.064, "DD-PBE0": 0.065, "r²SCAN": 0.075, "PBEsol": 0.097, "PBEsol on the mesh": 0.105}, "spin_in_its_sphere_in_HSE06": {"s": 0.003, "p": 0.044}, "isotropic_a_MHz": {"HSE06": 4.68, "DD-PBE0": 4.64, "r²SCAN": 6.1, "PBEsol": 4.1, "PBEsol on the mesh": 4.74}, "core's_part_of_a_in_HSE06_MHz": -3.18, "axial_b_MHz": {"HSE06": 3.17, "DD-PBE0": 3.22, "r²SCAN": 3.64, "PBEsol": 4.43, "PBEsol on the mesh": 4.68}, "principal_values_in_HSE06_MHz": [11.0, 1.63, 1.39], "axis_of_b_in_HSE06": "0.91 -0.26 0.31", "quadrupole_coupling_eQVzz/h_MHz": {"HSE06": 0.7, "DD-PBE0": 0.71, "r²SCAN": 0.87, "PBEsol": 1.09, "PBEsol on the mesh": 1.06}, "η_in_HSE06": 0.55}, {"nucleus": "¹⁴N", "count": 2, "place_Å": "3.12 3.60 -1.63", "from_the_nearest_atom_with_the_most_spin_Å": 2.91, "neighbours": "4 Al at 1.88 to 1.90 Å", "spin_on_each_atom": {"HSE06": 0.035, "DD-PBE0": 0.036, "r²SCAN": 0.038, "PBEsol": 0.041, "PBEsol on the mesh": 0.038}, "spin_in_its_sphere_in_HSE06": {"s": 0.002, "p": 0.026}, "isotropic_a_MHz": {"HSE06": 3.42, "DD-PBE0": 3.37, "r²SCAN": 4.08, "PBEsol": 2.23, "PBEsol on the mesh": 2.88}, "core's_part_of_a_in_HSE06_MHz": -1.95, "axial_b_MHz": {"HSE06": 2.12, "DD-PBE0": 2.13, "r²SCAN": 2.27, "PBEsol": 2.3, "PBEsol on the mesh": 2.09}, "principal_values_in_HSE06_MHz": [7.67, 1.31, 1.3], "axis_of_b_in_HSE06": "0.46 0.89 0.01", "quadrupole_coupling_eQVzz/h_MHz": {"HSE06": -0.05, "DD-PBE0": -0.05, "r²SCAN": -0.05, "PBEsol": -0.05, "PBEsol on the mesh": -0.05}}, {"nucleus": "²⁷Al", "count": 1, "place_Å": "1.64 0.95 1.43", "from_the_nearest_atom_with_the_most_spin_Å": 3.12, "neighbours": "3 N at 1.87 to 1.92 Å and 1 C at 1.94 Å", "spin_on_each_atom": {"HSE06": 0.0, "DD-PBE0": 0.0, "r²SCAN": 0.0, "PBEsol": 0.002, "PBEsol on the mesh": 0.002}, "spin_in_its_sphere_in_HSE06": {"p": 0.001}, "isotropic_a_MHz": {"HSE06": 3.63, "DD-PBE0": 3.77, "r²SCAN": 4.3, "PBEsol": 5.76, "PBEsol on the mesh": 7.05}, "axial_b_MHz": {"HSE06": -0.47, "DD-PBE0": -0.48, "r²SCAN": -0.47, "PBEsol": -0.66, "PBEsol on the mesh": -0.66}, "principal_values_in_HSE06_MHz": [4.38, 3.84, 2.68], "axis_of_b_in_HSE06": "-0.50 0.87 0.00", "quadrupole_coupling_eQVzz/h_MHz": {"HSE06": 5.55, "DD-PBE0": 5.56, "r²SCAN": 5.62, "PBEsol": 5.72, "PBEsol on the mesh": 5.68}, "η_in_HSE06": 0.65}, {"nucleus": "²⁷Al", "count": 2, "place_Å": "-1.57 2.70 -1.03", "from_the_nearest_atom_with_the_most_spin_Å": 3.79, "neighbours": "4 N at 1.80 to 1.91 Å", "spin_on_each_atom": {"HSE06": -0.001, "DD-PBE0": -0.001, "r²SCAN": -0.001, "PBEsol": 0.0, "PBEsol on the mesh": 0.0}, "isotropic_a_MHz": {"HSE06": -2.93, "DD-PBE0": -2.96, "r²SCAN": -3.57, "PBEsol": -3.93, "PBEsol on the mesh": -4.09}, "axial_b_MHz": {"HSE06": 0.3, "DD-PBE0": 0.3, "r²SCAN": 0.28, "PBEsol": 0.24, "PBEsol on the mesh": 0.23}, "principal_values_in_HSE06_MHz": [-3.34, -3.12, -2.34], "axis_of_b_in_HSE06": "0.79 -0.56 -0.25", "quadrupole_coupling_eQVzz/h_MHz": {"HSE06": -8.19, "DD-PBE0": -8.19, "r²SCAN": -7.82, "PBEsol": -7.62, "PBEsol on the mesh": -7.61}, "η_in_HSE06": 0.21}], "agreement_between_methods": {"about": "Each is against HSE06. The overlap is 1 − Σ|s − s′|/Σ(|s| + |s′|) over all atoms, and is 1 where their spins are the same. The counts and the mean are over the shells above that have a principal value of 5 MHz or more in HSE06, and the mean is of the changes' sizes, in the principal value whose axis lies nearest to that of HSE06's largest. DD-PBE0 has nearly HSE06's share of exact exchange in this host, so their agreement is little test.", "DD-PBE0": {"overlap_of_the_atoms'_spins": 1.0, "shells_with_the_same_sign_of_a": "6 of 6", "same_strongest_shell": true, "mean_change_in_the_largest_principal_value_percent": 1}, "r²SCAN": {"overlap_of_the_atoms'_spins": 0.94, "shells_with_the_same_sign_of_a": "5 of 6", "same_strongest_shell": true, "mean_change_in_the_largest_principal_value_percent": 16}, "PBEsol": {"overlap_of_the_atoms'_spins": 0.82, "shells_with_the_same_sign_of_a": "6 of 6", "same_strongest_shell": true, "mean_change_in_the_largest_principal_value_percent": 19}}, "host_crystal": {"space_group": "P6_3mc", "primitive_cell_Å": ["3.1071 0.0000 0.0000", "-1.5536 2.6908 0.0000", "0.0000 0.0000 4.9789"], "supercell_matrix": [[-4, 0, 0], [1, -2, 2], [2, 5, 0]], "nearest_image_Å": 12.4}, "run_times": ["a rough start in PBEsol or PBEsol+U, an HSE06 relaxation, and the couplings in HSE06 and then in the three other methods, and in PBEsol on a mesh, in VASP (159 atoms): 2,873 s on 16 vCPUs (AMD EPYC).", "a rough start in PBEsol or PBEsol+U and an HSE06 relaxation of the other state, in VASP (159 atoms): 741 s on 16 vCPUs (AMD EPYC)."]}